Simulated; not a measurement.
{"formula": "LiBC", "space_group": "P6_3/mmc", "property": "lattice thermal conductivity", "of": {"temperature_K": 600}, "method": {"name": "the phonons' Boltzmann equation with three-phonon, four-phonon and isotope scattering, and wave-like tunnelling between branches, on forces from r²SCAN", "program": "The DFT code, phono3py 4.13 and FourPhonon 1.3, with our own scripts for the force constants", "known_error": "In our test of r²SCAN near 300 K on 44 crystals that are bonded in three dimensions, it lay typically 13% above single crystals' measured values and 50% above polycrystals', and one in ten was off by a factor of 2."}, "notes": ["The crystal is taken as perfectly ordered, and any mixing of its elements on one kind of site, as in a solid solution, would usually lower the conductivity, and greatly if their masses differ widely.", "The conductivity is a mean over directions, for the perfect lattice as it is at 0 K, whether or not that survives to this temperature.", "The force constants were fitted to the forces in 92 randomly displaced supercells, with Born charges found by perturbation theory with r²SCAN.", "The strongest bonds set the cubic forces' share, which says little of a loosely held atom.", "The carriers' medians are weighted by the heat that each mode carries, and that of the free path needn't be the product of the other two. These medians follow whichever modes still carry the heat, so more scattering can raise them.", "The carriers' speed along a direction is only its part that way, and the figures that name no direction are of the mean.", "Branches are counted from the lowest at each wavevector.", "The phonons' mesh has 2,023 wavevectors, and a listed mode's share of the heat is that of all its equivalent wavevectors together. The modes nearest Γ also stand for the longer waves that the mesh misses, so their shares, and those of the lowest frequencies, depend on the mesh. The four-phonon rates are sampled at random, so the lifetime and share of a mode that is scattered mostly that way can be far off.", "Tunnelling between branches is in the conductivity, and is left out of the shares of the heat and of the medians.", "The grains' walls are taken to scatter every phonon. The values by axis within one grain have the bulk crystal's tunnelling.", "Wavevectors q are in the reciprocal axes of the conventional cell."], "values": {"conductivity_W_per_m_K": 51, "conductivity_by_axis_W_per_m_K": {"a": 71, "b": 71, "c": 11}, "isotopically_pure_conductivity_W_per_m_K": 55, "conductivity_in_100_nm_grains_W_per_m_K": 40, "conductivity_by_axis_within_one_100_nm_grain_W_per_m_K": {"a": 56, "b": 56, "c": 8.8}, "frequency_below_which_heat_is_carried_in_100_nm_grains_cm-1": {"50%": 528, "90%": 915}, "percent_of_heat_by_the_lowest_three_branches_in_100_nm_grains": 28, "lattice_thermal_diffusivity_mm2_per_s": 12, "isochoric_heat_capacity_MJ_per_m3_K": 4.42, "heat_carriers": {"median_free_path_nm": 14, "median_speed_km_per_s": 9.3, "median_lifetime_ps": 1.6, "percent_of_heat_capacity_that_carries_half_the_heat": 6.3}, "heat_carriers_along_the_best_direction": {"median_speed_km_per_s": 8.5, "median_lifetime_ps": 1.5, "percent_of_heat_capacity_that_carries_half_the_heat": 3.5}, "heat_carriers_along_the_worst_direction": {"median_speed_km_per_s": 5.2, "median_lifetime_ps": 3.5, "percent_of_heat_capacity_that_carries_half_the_heat": 0.68}, "frequency_below_which_heat_is_carried_cm-1": {"50%": 460, "90%": 899}, "percent_of_heat_by_frequency_cm-1": {"0 to 100": 3, "100 to 200": 23, "200 to 300": 18, "300 to 400": 5, "400 to 500": 6, "500 to 600": 14, "600 to 700": 12, "700 to 800": 4, "800 to 900": 6, "900 to 1000": 8, "over 1000": 2}, "percent_of_heat_by_branch": {"1": 9, "2": 11, "3": 17, "4": 5, "5": 4, "6": 2, "7 to 18": 53}, "modes_that_carry_the_most_heat": [{"branch": 3, "at": "q = (1/17, 0, 0)", "equivalent_wavevectors": 6, "frequency_cm-1": 144, "speed_km_per_s": 17, "lifetime_ps": 18, "percent_of_heat": 5.3}, {"branch": 3, "at": "q = (1/17, 0, 1/7)", "equivalent_wavevectors": 12, "frequency_cm-1": 148, "speed_km_per_s": 16, "lifetime_ps": 10, "percent_of_heat": 4.5}, {"branch": 3, "at": "q = (1/17, 0, 2/7)", "equivalent_wavevectors": 12, "frequency_cm-1": 161, "speed_km_per_s": 14, "lifetime_ps": 5.3, "percent_of_heat": 1.4}, {"branch": 2, "at": "q = (1/17, 0, 0)", "equivalent_wavevectors": 6, "frequency_cm-1": 94, "speed_km_per_s": 11, "lifetime_ps": 9.4, "percent_of_heat": 1.1}, {"branch": 2, "at": "q = (1/17, 1/17, 1/7)", "equivalent_wavevectors": 12, "frequency_cm-1": 166, "speed_km_per_s": 10, "lifetime_ps": 7.3, "percent_of_heat": 1.1}, {"branch": 2, "at": "q = (1/17, 0, 1/7)", "equivalent_wavevectors": 12, "frequency_cm-1": 100, "speed_km_per_s": 10, "lifetime_ps": 5.0, "percent_of_heat": 0.9}, {"branch": 3, "at": "q = (1/17, 0, 3/7)", "equivalent_wavevectors": 12, "frequency_cm-1": 169, "speed_km_per_s": 11, "lifetime_ps": 5.3, "percent_of_heat": 0.7}, {"branch": 2, "at": "q = (1/17, 1/17, 2/7)", "equivalent_wavevectors": 12, "frequency_cm-1": 176, "speed_km_per_s": 10.0, "lifetime_ps": 5.8, "percent_of_heat": 0.7}], "heat_capacity_weighted_anharmonic_linewidth_percent_of_frequency": 2.0, "that_linewidth_without_four_phonon_scattering_percent": 1.0, "cubic_forces_at_classical_thermal_displacements_percent_of_harmonic": 14, "four_phonon_percent_of_heat_carrying_phonons_scattering": 17, "tunnelling_percent_of_conductivity": 1}, "structure": {"cell": {"a": 2.74, "c": 7.003}, "sites": [["Li", "2a", 0, 0, 0], ["B", "2c", "1/3", "2/3", 0.25], ["C", "2d", "1/3", "2/3", 0.75]], "relaxed_in": "r²SCAN", "starting_structure": "a calculated one from the Materials Project"}, "ground_state": {"method": "r²SCAN", "program": "dft", "energy_above_hull_meV_per_atom": 0, "magnetic_order": "none"}, "notes_on_the_results": {"notes": ["The conductivity would be 30% higher without four-phonon scattering, and 3% lower in the relaxation-time approximation.", "Our own correction for the longest sound waves, which phono3py's mesh samples poorly, gives 6% of the conductivity.", "By the fitted force constants, the lowest optical mode at Γ is 177 cm⁻¹, moving the atoms mostly perpendicular to c, with 53% of its kinetic energy on C and 47% on B; and the lowest mode of the waves that double the cell, at A, is 114 cm⁻¹, moving the atoms mostly perpendicular to c, with 44% of its kinetic energy on C, 39% on B and 17% on Li.", "A separate calculation of its harmonic spectrum, by frozen waves, found no imaginary mode at its own wavevectors.", "The remaining notes are on the crystal's structure and ground state.", "At its size, the gap in r²SCAN is typically 20 to 40% too narrow, by our tests, and can be under half the real one."]}, "run_times": {"this_property": ["Drawing of randomly displaced supercells: 1 s on 4 vCPUs (AMD EPYC).", "r²SCAN single point, 94 runs: from 3 s (18 atoms, 48 k-points) to 18 s (30 atoms, 36 k-points) on 4 vCPUs, summing to 12 min.", "r²SCAN single point, 2 runs (30 atoms, 60 k-points): 6 s each on 16 vCPUs (AMD EPYC).", "r²SCAN DFPT permittivity and Born charges with their ground state (6 atoms, 400 k-points, 1,792-point k-mesh for the density and further k-points of its own for the field's response): 16 s on 4 vCPUs (Intel Xeon 6975P-C).", "phono3py and FourPhonon, phonon Boltzmann transport with three-phonon scattering and randomly sampled four-phonon processes, after a fit of force constants to given forces (6 atoms, 2,023 three-phonon q-points): 3.0 min on 16 vCPUs (Intel Xeon).", "Together these used 1.7 vCPU-hours."]}}